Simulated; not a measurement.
{"title": "PH₃(g) + H* → PH₂* + H₂(g), at a surface Si atom that is rebonded to a step on H-covered Si(001)-2×1 with rebonded SB steps", "sort": "exchange with a surface group", "process": "epitaxy on Si from the vapour, or its doping, pretreatment or contamination", "equation": "PH₃(g) + H* → PH₂* + H₂(g)", "surface": "H-covered Si(001)-2×1 with rebonded SB steps: a strip of the top layer, three dimers long, that repeats every eight surface spacings. The steps cross its dimer rows, and the lower terrace's first atoms are bonded to their edges. Each dangling bond bears H. The site is a surface Si atom that is rebonded to a step. In the equation, * marks a group on the surface.", "molecules": ["phosphine"], "series": [{"series": "exchange with a surface group, as the face changes (reaction: PH₃(g) + H* → PH₂* + H₂(g); crystal: Si; cover of the other sites: H)", "what_changes": "the face", "here": "(001)-2×1 with rebonded SB steps, at a surface Si atom that is rebonded to a step"}, {"series": "exchange with a surface group, as the reaction changes (crystal: Si; face: (001)-2×1 with rebonded SB steps; cover of the other sites: H; at a surface Si atom that is rebonded to a step)", "what_changes": "the reaction", "here": "PH₃(g) + H* → PH₂* + H₂(g)"}], "method": {"slab": "The slab has 7 atomic layers, and was built at the bulk's r²SCAN+rVV10 lattice constants. Its lowest two layers are held, as is the underside's ending of H. The top's reconstruction and cover were chosen, and weren't tested against others. For this record DFT relaxed all but the 128 held atoms of the slab's 296 (Si₂₀₄H₉₂), in a periodic cell of 15.37 by 30.75 Å at 90° (4.73 nm²) that is 25 Å high.", "dft": "Plane-wave PAW DFT in our DFT code, with a cutoff of 510 eV (around which the plane waves fade out), the single k-point (0.25, 0.25), Gaussian smearing of 0.02 eV and a dipole correction. Each gas is one molecule in a box, at the same cutoff. Structures were converged on r²SCAN+rVV10's own forces, to 0.03 eV/Å unless a doubt says otherwise, by our optimiser, in which a learned potential only chooses the next point. Each energy is then a single point with a search for lower electronic states, magnetic ones included. The values in HSE06-D3(BJ), rev-vdW-DF2, RPBE and ωB97M-V are such single points on r²SCAN+rVV10's structures, and not those methods' own minima or saddles. RPBE has no dispersion term, so can put a state that dispersion binds, as it does a large adsorbed molecule, far too high.", "search": "Paths were searched with the potential PET-MAD (PET-MAD-S 1.6, learned from r²SCAN without spin), with D3(BJ) added. From 1 choice of reacting atoms it relaxed 112 poses with the bonds half made, tried to climb from 19 of them to saddles, and drove the bonds from 10 other starts, and found 25 paths, repeats included. 4 of the lowest paths were then tried in DFT. The record gives one that runs downhill from the gas if there is one, and otherwise the lowest, preferring those without side reactions. Each saddle has a negative curvature in DFT, and was followed down on both sides. A lower path, or another reaction altogether, may exist. Any barrier between the gas and the path's start wasn't searched for in DFT.", "clusters": "A value “on a cluster” is the slab's in ωB97M-V, plus the named method's less ωB97M-V's on H13PSi4, which is cut from each structure around the reacting atoms, with H on its 9 cut bonds. A gas is its own cluster. Those runs are our DFT code's, all-electron and scalar-relativistic, with the functionals in x2c-TZVPPall with added diffuse functions, and with no counterpoise correction. CCSD(T) is on restricted Hartree–Fock orbitals, with a frozen core and frozen natural orbitals, in x2c-TZVPPall, and MP2 adds the step to x2c-QZVPPall with diffuse functions, without extrapolating. Whatever the cluster leaves out, such as most of a molecule's binding by dispersion, stays the hybrid's. As a test of the cut, the change from r²SCAN+rVV10 to ωB97M-V in the barrier differs by 0.06 eV between cluster and slab, or 3% of that value.", "zero_point_terms": "They are harmonic, from the vibrations of 9 atoms at and around the reacting bonds, with all the others held. Each is for r²SCAN+rVV10's own states, and needn't suit a method whose value is between others.", "warnings": "The optimiser's points go through the program's interface for dynamics, which can warn of a trajectory's energy whenever the search jumps to an unrelated structure. A real change of electronic state at a given structure shows against its single point, and is then listed as a doubt."}, "known_errors": ["This sort of step hasn't been checked against measurements. Where 17 of our saddles' energies from the gas were set against experiments, mostly for small molecules on silicon and metals, r²SCAN+rVV10 was off by 0.38 eV on average (70% of their mean size), and too low in 16. On the same structures the error was 0.30 eV (55%) in rev-vdW-DF2, 0.28 eV (51%) in RPBE.", "In 94 random steps of this kind, a second search with two to four times the tries found a path more than 0.1 eV lower, or one with no barrier, in 6, where barriers averaged 1.0 eV. Six slower ones hadn't ended, and neither search can find a mechanism that wasn't among its routes.", "On our structures, mostly of non-metals, VASP's single points repeated 133 of r²SCAN+rVV10's barriers to 0.008 eV on average (1% of their mean size), and 159 reaction energies to 0.012 eV (1%). A finer k-mesh moved such values by under 0.01 eV on average (under 1%), and by 0.17 eV at most.", "Energies are electronic ones, extrapolated to no smearing, with no zero-point, thermal or entropy terms and no spin–orbit coupling. They hold for this slab and coverage, and the slab's size wasn't varied for this case."], "reacting_bonds": {"site_and_mechanism": "the two bonds swap partners", "bonds_to_form": ["P297–Si23", "H298–H295"], "bonds_to_break": ["P297–H298", "Si23–H295"]}, "outcome": "One saddle was found on the path.", "values": [{"quantity": "barrier", "definition": "The energy of the saddle less that of the path's start.", "eV": {"r²SCAN+rVV10": 2.14, "CCSD(T) on a cluster": 2.61, "HSE06-D3(BJ)": 2.19, "rev-vdW-DF2": 2.06, "RPBE": 2.07, "ωB97M-V": 2.64}, "agreement": "The slab's 4 methods with dispersion span 0.58 eV, or 27% of r²SCAN+rVV10's value.", "zero_point_term_to_add_eV": {"r²SCAN+rVV10": -0.1}}, {"quantity": "saddle's energy from the gas", "definition": "The energy of the saddle less that of the reactants apart. It's negative where the saddle lies below the gas's level.", "eV": {"r²SCAN+rVV10": 1.9, "CCSD(T) on a cluster": 2.29, "HSE06-D3(BJ)": 1.84, "rev-vdW-DF2": 1.81, "RPBE": 2.26, "ωB97M-V": 2.31}, "agreement": "The slab's 4 methods with dispersion agree on the sign, and span 0.50 eV, or 26% of r²SCAN+rVV10's value. RPBE, without dispersion, has the same sign as r²SCAN+rVV10.", "zero_point_term_to_add_eV": {"r²SCAN+rVV10": -0.05}}, {"quantity": "reverse barrier", "definition": "The energy of the saddle less that of the path's end.", "eV": {"r²SCAN+rVV10": 2.21, "CCSD(T) on a cluster": 2.59, "HSE06-D3(BJ)": 2.26, "rev-vdW-DF2": 2.17, "RPBE": 2.29, "ωB97M-V": 2.58}, "agreement": "The slab's 4 methods with dispersion span 0.41 eV, or 19% of r²SCAN+rVV10's value.", "zero_point_term_to_add_eV": {"r²SCAN+rVV10": 0.0}}, {"quantity": "largest rise", "definition": "Each method's own largest rise from one state to a later one, between the reactants and the products, among the states that it calculated. In r²SCAN+rVV10 it's from the path's start to the saddle.", "eV": {"r²SCAN+rVV10": 2.14, "CCSD(T) on a cluster": 2.61, "HSE06-D3(BJ)": 2.19, "rev-vdW-DF2": 2.06, "RPBE": 2.26, "ωB97M-V": 2.64}, "agreement": "The slab's 4 methods with dispersion span 0.58 eV, or 27% of r²SCAN+rVV10's value.", "zero_point_term_to_add_eV": {"r²SCAN+rVV10": -0.1}}, {"quantity": "adsorption energy", "definition": "The energy of the path's start less that of the reactants apart. It's negative where the gas binds, before it reacts. Only places near the reacting sites were searched.", "eV": {"r²SCAN+rVV10": -0.24, "CCSD(T) on a cluster": -0.32, "HSE06-D3(BJ)": -0.36, "rev-vdW-DF2": -0.25, "RPBE": 0.19, "ωB97M-V": -0.33}, "agreement": "The slab's 4 methods with dispersion agree on the sign, and span 0.12 eV, or 50% of r²SCAN+rVV10's value. RPBE, without dispersion, has the opposite sign to r²SCAN+rVV10.", "zero_point_term_to_add_eV": {"r²SCAN+rVV10": 0.05}}, {"quantity": "reaction energy", "definition": "The energy of the products apart less that of the reactants apart. It's negative where the step releases energy. The surface after was relaxed from this path's end, and may not be in its lowest form.", "eV": {"r²SCAN+rVV10": -0.26, "CCSD(T) on a cluster": -0.23, "HSE06-D3(BJ)": -0.34, "rev-vdW-DF2": -0.3, "RPBE": -0.07, "ωB97M-V": -0.19}, "agreement": "The slab's 4 methods with dispersion agree on the sign, and span 0.15 eV, or 58% of r²SCAN+rVV10's value. RPBE, without dispersion, has the same sign as r²SCAN+rVV10.", "zero_point_term_to_add_eV": {"r²SCAN+rVV10": -0.1}}, {"quantity": "reaction energy before anything leaves", "definition": "The energy of the path's end less that of the reactants apart.", "eV": {"r²SCAN+rVV10": -0.32, "CCSD(T) on a cluster": -0.3, "HSE06-D3(BJ)": -0.42, "rev-vdW-DF2": -0.36, "RPBE": -0.03, "ωB97M-V": -0.27}, "agreement": "The slab's 4 methods with dispersion agree on the sign, and span 0.15 eV, or 47% of r²SCAN+rVV10's value.", "zero_point_term_to_add_eV": {"r²SCAN+rVV10": -0.04}}, {"quantity": "desorption energy of what leaves", "definition": "The energy of the products apart less that of the path's end. It includes the surface's relaxation afterwards, and no barrier to it was searched for.", "eV": {"r²SCAN+rVV10": 0.05, "CCSD(T) on a cluster": 0.08, "HSE06-D3(BJ)": 0.08, "rev-vdW-DF2": 0.06, "RPBE": -0.04, "ωB97M-V": 0.08}, "agreement": "The slab's 4 methods with dispersion agree on the sign, and span 0.03 eV. RPBE, without dispersion, has the opposite sign to r²SCAN+rVV10.", "zero_point_term_to_add_eV": {"r²SCAN+rVV10": -0.06}}], "rate_constants": {"about": "log₁₀ of rates in s⁻¹ over one saddle at one site, by harmonic transition-state theory. Each takes its method's energies, and r²SCAN+rVV10's quantum vibrations of the atoms that the zero-point terms cover, with those under 50 cm⁻¹ raised to that. The spread is that of the methods with dispersion. It isn't the whole error, since tunnelling, other paths, anharmonic motion and the other atoms' entropy are left out. None is given where a barrier is too low for the theory, or from a molecule that the method binds by under 3kT. They haven't been checked against measurements, and aren't rates of growth or etching.", "tables": [{"of": "From the gas over the saddle. It's for a free site and an ideal gas at 1 Torr, and holds while adsorbed molecules mostly desorb again. None is given where they would mostly fill the site.", "rates": [{"celsius": 400, "log10_per_second": {"r²SCAN+rVV10": -11.2, "CCSD(T) on a cluster": -14.2, "HSE06-D3(BJ)": -10.8, "rev-vdW-DF2": -10.6, "RPBE": -14.0, "ωB97M-V": -14.3}, "spread_in_decades": 3.7}, {"celsius": 600, "log10_per_second": {"r²SCAN+rVV10": -7.9, "CCSD(T) on a cluster": -10.2, "HSE06-D3(BJ)": -7.6, "rev-vdW-DF2": -7.4, "RPBE": -10.0, "ωB97M-V": -10.3}, "spread_in_decades": 2.9}, {"celsius": 800, "log10_per_second": {"r²SCAN+rVV10": -5.8, "CCSD(T) on a cluster": -7.6, "HSE06-D3(BJ)": -5.5, "rev-vdW-DF2": -5.4, "RPBE": -7.5, "ωB97M-V": -7.7}, "spread_in_decades": 2.3}, {"celsius": 1000, "log10_per_second": {"r²SCAN+rVV10": -4.3, "CCSD(T) on a cluster": -5.8, "HSE06-D3(BJ)": -4.0, "rev-vdW-DF2": -3.9, "RPBE": -5.7, "ωB97M-V": -5.9}, "spread_in_decades": 2.0}]}, {"of": "From the path's start over the saddle. The molecule can desorb instead, so this doesn't rank gases by how readily they react.", "rates": [{"celsius": 400, "log10_per_second": {"r²SCAN+rVV10": -3.3, "CCSD(T) on a cluster": -6.8, "HSE06-D3(BJ)": -3.7, "rev-vdW-DF2": -2.7, "RPBE": null, "ωB97M-V": -7.0}, "spread_in_decades": 4.3}, {"celsius": 600, "log10_per_second": {"r²SCAN+rVV10": null, "CCSD(T) on a cluster": -2.5, "HSE06-D3(BJ)": -0.1, "rev-vdW-DF2": null, "RPBE": null, "ωB97M-V": -2.6}}, {"celsius": 800, "log10_per_second": {"r²SCAN+rVV10": null, "CCSD(T) on a cluster": null, "HSE06-D3(BJ)": 2.2, "rev-vdW-DF2": null, "RPBE": null, "ωB97M-V": 0.1}}]}]}, "states": {"about": "All of these are r²SCAN+rVV10's, unless a key names another method. An atom's number is its place in the cell, and a bonded neighbour is any atom within about 1.3 times the sum of the covalent radii, which at a saddle can be a mere contact. Energies count from the surface before the step, with any arriving gas far away. An imaginary wavenumber is from DFT's curvature along a direction that the optimiser's model gave, so its size is a lower limit. Stiff vibrations are the harmonic ones above 1300 cm⁻¹, of the atoms around the reacting bonds alone. Bader's charges are left out where their basins were doubtful, and on a slab with covalent bonds between like atoms, where their signs can mislead. Löwdin's are on another scale, and are too positive by the electrons that their orbitals miss, as their mean shows. A slab's gap and edges are those of the whole thin slab at its k-points, surface states and underside included, so they aren't the material's own. Those points omit Γ, so they can overstate even the slab's gap, and serve only to compare states. Where a molecule has no bound empty level, its LUMO is a state of its box. The dipole is the whole cell's, and is positive where its positive end is on top.", "in_order": [{"state": "the surface before the step", "is": "a minimum", "lengths_Å": {"Si23–H295": 1.49}, "stiff_vibrations_per_cm": [2156], "bonded_neighbours_Å": {"Si23": "H295 1.49, Si55 2.38, Si54 2.40, Si27 2.50", "H295": "Si23 1.49"}, "loewdin_charges_e": {"Si23": 0.17, "H295": -0.04, "mean of all atoms": 0.04}, "gap_eV": {"r²SCAN+rVV10": 1.42, "HSE06-D3(BJ)": 1.85}, "band_edges_from_the_vacuum_eV": {"r²SCAN+rVV10": {"highest_filled": -5.29, "lowest_empty": -3.87}, "HSE06-D3(BJ)": {"highest_filled": -5.52, "lowest_empty": -3.67}}, "dipole_e_Å": 0.47}, {"state": "the arriving gas", "is": "a molecule of PH₃", "lengths_Å": {"P297–H298": 1.42}, "stiff_vibrations_per_cm": [2395, 2403, 2405], "bonded_neighbours_Å": {"P297": "H298 1.42, H299 1.42, H300 1.42", "H298": "P297 1.42"}, "loewdin_charges_e": {"P297": 0.06, "H298": 0.04, "mean of all atoms": 0.05}, "homo_lumo_gap_eV": {"r²SCAN+rVV10": 6.77, "HSE06-D3(BJ)": 6.92}}, {"state": "the path's start", "is": "a minimum", "energy_eV": -0.24, "lengths_Å": {"P297–Si23": 3.81, "H298–H295": 2.65, "P297–H298": 1.42, "Si23–H295": 1.49}, "stiff_vibrations_per_cm": [2159, 2393, 2402, 2411], "bonded_neighbours_Å": {"Si23": "H295 1.49, Si55 2.39, Si54 2.40, Si27 2.50", "H295": "Si23 1.49", "P297": "H298 1.42, H300 1.42, H299 1.42", "H298": "P297 1.42"}, "loewdin_charges_e": {"Si23": 0.17, "H295": -0.06, "P297": 0.07, "H298": 0.04, "mean of all atoms": 0.04}, "gap_eV": {"r²SCAN+rVV10": 1.42, "HSE06-D3(BJ)": 1.85}, "dipole_e_Å": 0.57}, {"state": "the saddle", "is": "a saddle", "energy_eV": 1.9, "lengths_Å": {"P297–Si23": 2.33, "H298–H295": 1.25, "P297–H298": 1.54, "Si23–H295": 1.79}, "angles_deg": {"H298–P297–Si23": 79, "H295–Si23–P297": 62, "P297–H298–H295": 101, "Si23–H295–H298": 112}, "imaginary_wavenumber_per_cm": 1373, "stiff_vibrations_per_cm": [1818, 2156, 2440], "bonded_neighbours_Å": {"Si23": "H295 1.79, P297 2.33, Si55 2.39, Si54 2.46, Si27 2.54", "H295": "Si23 1.79", "P297": "H299 1.41, H300 1.45, H298 1.54, Si23 2.33", "H298": "P297 1.54"}, "loewdin_charges_e": {"Si23": 0.18, "H295": -0.13, "P297": 0.22, "H298": 0.1, "mean of all atoms": 0.04}, "gap_eV": {"r²SCAN+rVV10": 1.37, "HSE06-D3(BJ)": 1.79}, "dipole_e_Å": 0.68}, {"state": "the path's end", "is": "a minimum", "energy_eV": -0.32, "lengths_Å": {"P297–Si23": 2.27, "H298–H295": 0.74, "P297–H298": 3.19, "Si23–H295": 4.68}, "stiff_vibrations_per_cm": [2362, 2374, 4379], "bonded_neighbours_Å": {"Si23": "P297 2.27, Si55 2.39, Si54 2.40, Si27 2.51", "H295": "H298 0.74", "P297": "H299 1.42, H300 1.42, Si23 2.27", "H298": "H295 0.74"}, "loewdin_charges_e": {"Si23": 0.16, "H295": 0.03, "P297": -0.01, "H298": 0.04, "mean of all atoms": 0.04}, "gap_eV": {"r²SCAN+rVV10": 1.42, "HSE06-D3(BJ)": 1.86}, "dipole_e_Å": 0.44}, {"state": "the surface after the step", "is": "a minimum", "lengths_Å": {"P297–Si23": 2.27}, "stiff_vibrations_per_cm": [2362, 2373], "bonded_neighbours_Å": {"Si23": "P297 2.27, Si55 2.39, Si54 2.40, Si27 2.51", "P297": "H299 1.42, H300 1.42, Si23 2.27"}, "loewdin_charges_e": {"Si23": 0.16, "P297": -0.01, "mean of all atoms": 0.04}, "gap_eV": {"r²SCAN+rVV10": 1.42, "HSE06-D3(BJ)": 1.85}, "band_edges_from_the_vacuum_eV": {"r²SCAN+rVV10": {"highest_filled": -5.3, "lowest_empty": -3.88}, "HSE06-D3(BJ)": {"highest_filled": -5.54, "lowest_empty": -3.68}}, "dipole_e_Å": 0.44}, {"state": "the leaving gas", "is": "a molecule of H₂", "lengths_Å": {"H298–H295": 0.74}, "stiff_vibrations_per_cm": [4432], "bonded_neighbours_Å": {"H295": "H298 0.74", "H298": "H295 0.74"}, "loewdin_charges_e": {"H295": 0.04, "H298": 0.04, "mean of all atoms": 0.04}, "homo_lumo_gap_eV": {"r²SCAN+rVV10": 10.91, "HSE06-D3(BJ)": 11.49}}]}, "structures": {"about": "Positions in Å of the reacting groups and the atoms that hold them, with the vacuum along +z. The slab is periodic in its plane, so two bonded atoms may be printed a cell apart. The minima and saddles are r²SCAN+rVV10's.", "the path's start": "Si23 7.71 10.66 13.73; Si27 7.75 13.15 13.56; Si54 5.77 9.88 12.57; Si55 9.61 9.85 12.53; H295 7.75 10.20 15.15; P297 6.14 7.82 15.73; H298 7.45 7.82 16.26; H299 5.69 8.85 16.60; H300 5.69 6.77 16.57", "the saddle": "Si23 7.81 10.63 13.81; Si27 7.70 13.16 13.58; Si54 5.81 9.90 12.57; Si55 9.64 9.82 12.52; H295 8.94 10.86 15.17; P297 7.69 9.14 15.59; H298 9.04 9.83 15.87; H299 7.05 9.99 16.52; H300 6.87 7.97 15.87", "the path's end": "Si23 7.71 10.62 13.74; Si27 7.75 13.13 13.57; Si54 5.76 9.88 12.55; Si55 9.61 9.85 12.52; H295 9.98 12.91 17.14; P297 7.85 9.91 15.89; H298 9.76 12.22 16.98; H299 6.51 10.24 16.22; H300 7.53 8.55 15.58"}, "run_times": ["relaxations with the learned potential PET-MAD and D3(BJ) (296 atoms): 41 s on 8 vCPUs (AMD EPYC).", "search for the step's paths with the learned potential PET-MAD and D3(BJ) (300 atoms): 9,041 s on 16 vCPUs (AMD EPYC).", "r²SCAN+rVV10 relaxation in our DFT code, with the learned potential PET-MAD choosing the steps, 5 runs (296 to 300 atoms): 129 to 1,434 s each on 16 vCPUs (AMD EPYC).", "a run of our DFT code that needed more memory, 10 runs (296 to 300 atoms): 168 to 310 s each on 16 vCPUs (AMD EPYC, Intel Xeon).", "r²SCAN+rVV10 single point in our DFT code, with a search for lower electronic states, 8 runs (296 to 300 atoms): 190 to 364 s each on 32 vCPUs (AMD EPYC, Intel Xeon).", "r²SCAN+rVV10 relaxation of a molecule in our DFT code, with the learned potential PET-MAD choosing the steps, 3 runs (2 to 4 atoms): 12 to 27 s each on 8 vCPUs (AMD EPYC, Intel Xeon).", "r²SCAN+rVV10 single point of a molecule in our DFT code, with a search for lower electronic states, 2 runs (2 to 4 atoms): 16 to 31 s each on 8 vCPUs (AMD EPYC, Intel Xeon).", "r²SCAN+rVV10 search for saddles and their ends in our DFT code, with the learned potential PET-MAD choosing the steps (300 atoms): 3,600 s on 16 vCPUs (AMD EPYC).", "rev-vdW-DF2 single point of a molecule in our DFT code, with a search for lower electronic states, 2 runs (2 to 4 atoms): 9 to 12 s each on 8 vCPUs (AMD EPYC).", "RPBE single point of a molecule in our DFT code, with a search for lower electronic states, 2 runs (2 to 4 atoms): 6 to 8 s each on 8 vCPUs (AMD EPYC).", "HSE06-D3(BJ) single point of a molecule in our DFT code, with a search for lower electronic states, 2 runs (2 to 4 atoms): 10 to 13 s each on 8 vCPUs (AMD EPYC).", "ωB97M-V single point of a molecule in our DFT code, with a search for lower electronic states, 2 runs (2 to 4 atoms): 29 to 31 s each on 8 vCPUs (AMD EPYC).", "rev-vdW-DF2 single point in our DFT code, with a search for lower electronic states (296 atoms): 148 s on 32 vCPUs (AMD EPYC).", "RPBE single point in our DFT code, with a search for lower electronic states (296 atoms): 235 s on 16 vCPUs (AMD EPYC).", "HSE06-D3(BJ) single point in our DFT code, with a search for lower electronic states (296 atoms): 47 s on one H200.", "ωB97M-V single point in our DFT code, with a search for lower electronic states (296 atoms): 210 s on one H200.", "rev-vdW-DF2 single points on 4 structures in our DFT code, with a search for lower electronic states (300 atoms): 779 s on 32 vCPUs (AMD EPYC).", "RPBE single points on 4 structures in our DFT code, with a search for lower electronic states (300 atoms): 1,918 s on 16 vCPUs (Intel Xeon).", "HSE06-D3(BJ) single points on 4 structures in our DFT code, with a search for lower electronic states (300 atoms): 176 s on one H200.", "ωB97M-V single points on 4 structures in our DFT code, with a search for lower electronic states (300 atoms): 919 s on one H200.", "r²SCAN+rVV10 force constants by finite differences in our DFT code, 5 runs (296 to 300 atoms): 1,443 to 3,113 s each on 16 vCPUs (AMD EPYC).", "r²SCAN+rVV10 force constants by finite differences in our DFT code, 2 runs (2 to 4 atoms): 29 to 36 s each on 8 vCPUs (AMD EPYC).", "single points of a molecule or a capped cluster in HSE06-D3(BJ), ωB97M-V, r²SCAN+rVV10, in a triple-zeta basis, in our DFT code, 7 runs (2 to 18 atoms): 3 to 18 s each on 8 vCPUs (AMD EPYC).", "CCSD(T) of a molecule or a capped cluster in a triple-zeta basis, with MP2 in a quadruple-zeta one, in our DFT code, 7 runs (2 to 18 atoms): 3 to 152 s each on 8 vCPUs (AMD EPYC)."]}